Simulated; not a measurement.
{"what": "The least recoil energy that knocks F off a surface, as in sputtering and in the ion step of plasma atomic layer etching", "surface": "bare Ge(100), with buckled dimers (p(2×2)), then modified (added F: 6 in the cell, or 4.7 per nm²)", "kick": "It's given to the F atom, along the outward normal.", "series": "Other records change the material, its ending, the modifier, its coverage, the kicked atoms or the angle.", "method": "Born–Oppenheimer molecular dynamics in plane-wave PAW DFT, with r²SCAN in VASP, a cutoff of 400 eV and no dipole correction. It has a shifted 2×2 mesh, Gaussian smearing of 0.08 eV, whose free energy it follows, and the PAW files F, Ge and H.", "search": "The kicked atoms are given one common velocity, and the rest start still, at 0 K. Velocity Verlet moves them on VASP's forces, with no thermostat and a time step that keeps each move under about 0.1 Å. As bonds stretch, the electrons are solved again from spin-polarised starts, and a lower state is taken. A trial near the threshold then goes back to about where that state became the lower. The energy that it still gains is added to the outward motion of the kicked atoms and their ligands. A trial ends once the leading atom has turned back, or has come clear, with whatever it carries, by 2.5 Å more than the covalent radii's sum and at least 4 Å, or by 0.8 Å less once it's over the whole slab and pulled by under 0.2 eV/Å. One that does neither in 1.6 ps or 700 steps, or that nears the slab's next image, counts as not leaving. One that is clear counts as leaving if it has energy to spare. That is its kinetic energy along the normal, less the binding that remains and the numerical drift of the total energy, of which a hot molecule, or one with atoms that weren't kicked, is charged only its rise's share. The binding comes from the slab and the fragment calculated apart, each neutral and as it stands. Kicks are tried until one that takes it off and one that doesn't lie within 6%. That assumes that a stronger kick never does less, which can fail where the atom runs into others or can take them with it. Where that seemed likely, a weaker kick was tried too.", "limits": "This is one site and one direction, and counts only the first flight. What leaves is taken to be neutral, and the electrons stay in their lowest state that was found. Their total spin is free to change, which a real flight may be too quick for, and would then cost more. There are no vibrations, which would spread the threshold, and no spin–orbit coupling, which would lower it for a heavy open-shell atom. It isn't the ion energy at which sputtering begins, since an ion passes on only part of its energy, and that has to be turned outwards.", "check_against_measurements": "Three thresholds in r²SCAN were checked against electron-beam damage. A threshold's largest part is the energy to free an atom, which was checked by 24 elements' cohesive energies, without zero-point or spin–orbit terms. In r²SCAN those are a mean of 0.36 eV (6%) off, and the differences between elements 0.51 eV (25%), of which 94% have the right sign. The three thresholds meet the marks that were set beforehand, but those differences miss theirs, of 20%, so a comparison between elemental solids is rough. Its bonds to other elements weren't checked.", "slab": "F₆Ge₅₆H₁₆, over 128 Å². The slab was cut from the bulk crystal, with 7 atomic layers and an H-capped back. The lowest 2 layers and their H are held. Of the surface before its modification: The p(2×2) buckling stands in for the real face's closely related c(4×2). The modified layer is the lowest, in r²SCAN+rVV10 in our DFT code, of those that learned potentials proposed after 5,543 trial structures. A plasma leaves a layer that is less ordered, and often thicker. Its lattice is r²SCAN+rVV10's, from our DFT code. Its free atoms were relaxed in r²SCAN in VASP, to a largest force of 0.04 eV/Å.", "threshold_in_r²SCAN": {"eV": 5.1, "between_eV": [4.91, 5.18], "found": "where the spare energy vanishes, by interpolation", "the_F_leaves_just_above_it_as": "F", "ratio_to_the_frozen_removal_energy": 1.09}, "the_kicked_atoms": {"about": "In r²SCAN, before the kick. Bonds are judged by distance, up to 1.25 times the covalent radii's sum, but none is counted between a compound's cations, and only one for an H on a non-metal. Bader's charges scatter by about 0.1 e between like atoms, and divide a bond between the host's own atoms unreliably.", "kicked_mass_Da": 19.0, "depth_of_the_F_under_the_highest_atom_Å": 0.0, "bonds_to_the_rest_Å": {"F–Ge": [1.76]}, "Bader_charges_e": {"the_kicked_F": -0.66, "mean_of_the_atoms_that_hold_it": {"Ge": 0.65}}, "the_slab's_gap_on_these_k_points_eV": 0.87}, "frozen_removal_energy": {"about": "The energy to take the kicked atoms far away with every atom frozen, theirs and the slab's, as single points on the r²SCAN structure. The slab and the free atoms are each neutral, and each the lowest that a few starting spins led to. The other methods start from r²SCAN's electronic states, and only rVV10 has long-range dispersion. Nothing relaxes, so it's more than a desorption energy.", "eV": {"r²SCAN": 4.7, "r²SCAN+rVV10": 4.73, "PBEsol": 5.07, "RPBE": 4.51, "HSE06": 4.56}, "the_methods": "agree that it costs energy", "spread_eV": 0.56, "spread_%_of_r²SCAN's": 11.9, "moments_in_r²SCAN_μB": {"free F": 1, "the slab that is left": 1.0}}, "trials_in_r²SCAN": [{"kick_eV": 4.91, "outcome": "F comes clear, but would fall back", "after_fs": 93, "steps_calculated": 43, "highest_rise_Å": 2.85, "kinetic_energy_along_the_normal_eV": 0.23, "binding_that_remains_eV": 0.4, "spare_eV": -0.22, "gained_by_changes_of_spin_state_eV": 0.01, "drift_of_the_total_energy_%_of_the_kick": 1.0}, {"kick_eV": 5.18, "outcome": "F leaves", "after_fs": 75, "steps_calculated": 39, "highest_rise_Å": 2.83, "kinetic_energy_along_the_normal_eV": 0.54, "binding_that_remains_eV": 0.41, "spare_eV": 0.1, "gained_by_changes_of_spin_state_eV": 0.01, "drift_of_the_total_energy_%_of_the_kick": 0.7}, {"kick_eV": 6.873, "outcome": "F leaves", "after_fs": 46, "steps_calculated": 31, "highest_rise_Å": 2.75, "kinetic_energy_along_the_normal_eV": 2.39, "binding_that_remains_eV": 0.38, "spare_eV": 1.97, "gained_by_changes_of_spin_state_eV": 0.01, "drift_of_the_total_energy_%_of_the_kick": 0.6}], "the_slowest_flight_that_left": {"about": "In r²SCAN, after the kick of 5.18 eV. The rise, the kinetic energy and the pull are along the normal, for the centre of mass of the kicked atoms with any ligands that hung on them, less any that have broken away. Their moment is that within the PAW spheres, which hold only part of it.", "columns": ["fs", "rise_Å", "kinetic_energy_eV", "the_cell's_potential_energy_eV", "pull_back_eV_per_Å", "moment_μB"], "rows": [[7.81, 0.53, 3.79, 1.39, 3.43, 0.0], [17.49, 1.06, 2.2, 2.86, 2.51, 0.0], [30.19, 1.58, 1.27, 3.68, 1.19, 0.46], [43.3, 2.0, 0.87, 4.07, 0.69, 0.55], [61.89, 2.51, 0.62, 4.34, 0.34, 0.59]], "hardest_pull_eV_per_Å": 3.43, "at_a_rise_of_Å": 0.53, "as_F_comes_clear": {"angle_from_the_normal_deg": 20, "kinetic_energy_of_its_sideways_motion_eV": 0.07, "kinetic_energy_of_the_slab_eV": 0.17, "largest_move_of_an_atom_of_the_slab_Å": 0.42}}, "least_energy_of_a_particle_that_could_give_the_kick": {"about": "By the kinematics of one elastic head-on collision, from the r²SCAN threshold. They hold only for one direct hit from behind the atom, as by an electron that has crossed a thin foil, and aren't thresholds for a plasma's ions.", "an_ion_eV": {"He": 8.87, "Ne": 5.1, "Ar": 5.83, "Kr": 8.46, "Xe": 11.5}, "an_electron_keV": 42.4}, "tests_of_the_method": {"The frozen removal energy in r²SCAN on a Γ-centred 3×3 mesh": {"eV": 4.7, "difference_eV": 0.0, "difference_%": 0.0}}, "structure": {"about": "In Å, with atoms counted from 0.", "cell": [[11.313, 0.0, 0.0], [0.0, 11.313, 0.0], [0.0, 0.0, 24.9]], "symbols": ["Ge", "Ge", "Ge", "Ge", "Ge", "Ge", "Ge", "Ge", "Ge", "Ge", "Ge", "Ge", "Ge", "Ge", "Ge", "Ge", "H", "H", "H", "H", "H", "H", "H", "H", "H", "H", "H", "H", "H", "H", "H", "H", "Ge", "Ge", "Ge", "Ge", "Ge", "Ge", "Ge", "Ge", "Ge", "Ge", "Ge", "Ge", "Ge", "Ge", "Ge", "Ge", "Ge", "Ge", "Ge", "Ge", "Ge", "Ge", "Ge", "Ge", "Ge", "Ge", "Ge", "Ge", "Ge", "Ge", "Ge", "Ge", "Ge", "Ge", "Ge", "Ge", "Ge", "Ge", "Ge", "Ge", "F", "F", "F", "F", "F", "F"], "positions": [[8.485, 5.657, 2.938], [0.0, 8.485, 2.938], [8.485, 0.0, 2.938], [0.0, 2.828, 2.938], [2.828, 5.657, 2.938], [5.657, 8.485, 2.938], [2.828, 0.0, 2.938], [5.657, 2.828, 2.938], [9.899, 4.243, 4.352], [1.414, 7.071, 4.352], [9.899, 9.899, 4.352], [1.414, 1.414, 4.352], [4.243, 4.243, 4.352], [7.071, 7.071, 4.352], [4.243, 9.899, 4.352], [7.071, 1.414, 4.352], [7.63, 4.815, 2.007], [9.34, 6.498, 2.007], [0.842, 9.34, 2.007], [10.472, 7.63, 2.007], [7.648, 10.459, 2.0], [9.322, 0.855, 2.0], [10.459, 1.992, 2.0], [0.855, 3.665, 2.0], [1.992, 4.802, 2.0], [3.665, 6.511, 2.0], [4.802, 7.648, 2.0], [6.511, 9.322, 2.0], [1.974, 10.472, 2.007], [3.683, 0.842, 2.007], [4.815, 1.974, 2.007], [6.498, 3.683, 2.007], [0.013, 5.643, 5.763], [2.844, 8.469, 5.769], [11.29, 0.019, 5.767], [2.812, 2.845, 5.755], [5.637, 5.68, 5.767], [8.467, 8.503, 5.763], [5.678, 11.293, 5.762], [8.501, 2.812, 5.768], [1.416, 4.241, 7.233], [4.249, 7.082, 7.261], [1.407, 9.902, 7.117], [4.243, 1.415, 7.101], [7.069, 4.25, 7.117], [9.898, 7.072, 7.117], [7.076, 9.894, 7.251], [9.888, 1.408, 7.261], [2.821, 5.649, 8.692], [5.645, 8.516, 8.727], [2.861, -0.017, 8.493], [5.674, 2.796, 8.494], [8.487, 5.656, 8.505], [11.314, 8.483, 8.505], [8.454, 0.012, 8.727], [0.007, 2.836, 8.692], [4.293, 4.19, 10.04], [7.115, 7.019, 10.042], [4.283, 10.077, 10.09], [6.893, 1.375, 10.09], [9.847, 4.281, 10.041], [1.375, 7.123, 10.04], [9.95, 9.855, 10.041], [1.467, 1.364, 10.038], [6.221, 5.086, 11.257], [9.013, 7.957, 11.274], [5.308, 0.348, 11.787], [7.962, 3.261, 11.225], [10.805, 6.165, 11.276], [2.395, 9.008, 11.223], [0.571, 10.749, 11.252], [3.609, 2.048, 10.967], [8.376, 2.838, 12.886], [2.814, 8.596, 12.885], [8.556, 8.412, 12.913], [11.288, 5.683, 12.9], [5.724, 5.458, 12.908], [0.198, 11.248, 12.902]], "held_atoms": [0, 1, 2, 3, 4, 5, 6, 7, 8, 9, 10, 11, 12, 13, 14, 15, 16, 17, 18, 19, 20, 21, 22, 23, 24, 25, 26, 27, 28, 29, 30, 31], "kicked_atoms": [74], "direction_of_the_kick": [0, 0, 1], "moves_of_over_0.2_Å_by_the_end_of_the_trial_at_5.18_eV": {"Ge 65": [-0.05, 0.06, 0.41], "F 74": [0.39, -0.39, 2.83]}}, "run_times": ["r²SCAN relaxation in VASP (78 atoms): 770 s on 32 vCPUs (Intel Xeon).", "single point in VASP (r²SCAN), 7 runs (77 to 78 atoms): 97 to 708 s each on 32 vCPUs (AMD EPYC, Intel Xeon).", "single points of a free atom or molecule in VASP, in several spin states (r²SCAN) (1 atoms): 45 s on 16 vCPUs (AMD EPYC).", "a leg of a r²SCAN trajectory in VASP, 6 runs (78 atoms): 2,144 to 5,271 s each on 32 vCPUs (AMD EPYC, Intel Xeon).", "single points in VASP (r²SCAN, r²SCAN+rVV10, PBEsol, RPBE), 2 runs (77 to 78 atoms): 151 to 244 s each on 32 vCPUs (AMD EPYC).", "single points of a free atom or molecule in VASP, in several spin states (r²SCAN, r²SCAN+rVV10, PBEsol, RPBE) (1 atoms): 59 s on 16 vCPUs (AMD EPYC).", "r²SCAN single point in VASP, with Bader's charges by critic2 (78 atoms): 117 s on 32 vCPUs (AMD EPYC).", "single points in VASP (r²SCAN, HSE06), 2 runs (77 to 78 atoms): 1,788 to 2,220 s each on 32 vCPUs (AMD EPYC, Intel Xeon).", "single points of a free atom or molecule in VASP, in several spin states (r²SCAN, HSE06) (1 atoms): 47 s on 16 vCPUs (AMD EPYC)."]}